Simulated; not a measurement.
{"material": "amorphous Si₁O₁.₄₅N₀.₃₆ on In₂AsP", "family": "amorphous insulators on silicon, germanium and other cubic channels", "design": {"channel": "In2AsP", "host": "Si", "guest": "Si", "share": 0.4, "nitrogen": 0.2}, "what": "one periodic stack of amorphous Si₁O₁.₄₅N₀.₃₆ and In₂AsP(001), with two interfaces", "formula": "In48As20N24O98P20Si61", "method": "A stack is periodic, with two abrupt interfaces on In₂AsP(001), and has no native oxide, interlayer, hydrogen or fixed charge. Both of the channel's faces end in In. The insulator has just enough extra anions to take the electrons of the faces' cut bonds. The channel is an unstrained, ordered cell of eight atoms, and not a random alloy. The insulator was melted and quenched between the faces by the learned potential PET-MAD, with every mass set to 25 u, under restraints that keep the channel whole, its back bonds free of anions, the anions apart and the film unpolarised. Then r²SCAN relaxed it for up to about eight steps at one k-point, with the channel's inner planes held, and lined up the two sides by the potentials at their atoms. The insulator's edges are medians over 6 cells of the glass alone, which PET-MAD quenched and r²SCAN relaxed. They are from PBE0 with 1/ε∞ of exact exchange, in one snapshot of PET-MAD's zero-point and 300 K vibrations. The channel's edges are HSE06's at r²SCAN's lattice, with the valence edge raised as spin–orbit coupling raises r²SCAN's. The code is our DFT code, but for the channel's lattice and spin–orbit shift and the glass's ε∞, which are VASP's.", "check_against_measurements": {"summary": "This method failed its check, against internal photoemission from one group on 12 channels and photoemission from seven groups on silicon. Between channels, a change in the insulator's conduction edge over the channel's valence edge was 0.68 eV off (root mean square), where 0.5 was allowed and predicting no change gives 0.70. A change of insulator was 0.69 eV off for electrons, against 0.64, and 0.87 for holes, against 0.92. Without silica, both were about twice as far off as predicting no change. Against internal photoemission, the conduction edges of insulators other than silica lay 0.5 eV too low on silicon, on average, and 0.5 eV too high on germanium. Barriers for holes were 0.7 eV too high on average, and Al₂O₃'s and HfO₂'s on silicon 0.9 to 2.3 eV too high. Nine of the alloy channels weren't compared, SiGe among them. The channel's gap, which the barrier for electrons subtracts, is unchecked, as are the density, the permittivity and the bonds.", "properties": {}}, "caveats": ["The potential feels no long-range field, and it sets where the ions near the interface end up, and so the interface's dipole. Melting eight pairs again in r²SCAN moved their mean barriers by up to 0.7 eV, and the standard errors leave that out.", "A stack has a gap if r²SCAN gives it over 0.3 eV at its one k-point. The others are averaged in, and the mean is unsound if they are the majority.", "By our own rule, a cell is partly crystallised if its cations' strongest Bragg peak is over half a perfect crystal's. Glassy ones have 0.15 to 0.4 of it, and some lie between.", "The hybrid's gaps of these glasses can miss those of real films by about 2 eV either way. Silica's is 9.9 eV against a measured 8.9 (Afanas'ev and Stesmans, 2000)."], "this_stack": {"electron_barrier_ev": null, "hole_barrier_ev": null, "r2scan_gap_at_one_k_point_ev": 0.034}, "mean_of_all_stacks": {"electron_barrier_ev": null, "hole_barrier_ev": null, "percent_with_a_gap": 40.0}, "partly_crystallised": false, "strongest_bragg_peak_of_the_cations": 0.153, "mean_atom_of_the_channel_faces": {"bonds_to_insulator_anions": 2.125, "bonds_to_insulator_cations": 0.25, "bonds_along_the_face": 0.0, "share_with_under_four_bonds": 0.062}, "largest_force_left_ev_angstrom": 0.119, "quench_ps": 13.8, "structure_from_learned_potential": {"lattice_angstrom": [[12.012, 0.0, 0.0], [0.0, 12.012, 0.0], [0.0, 0.0, 33.283]], "sites_fractional": [["In", 0.0228, 0.9911, 0.4419], ["In", 0.2353, 0.2201, 0.4588], ["In", 0.0314, 0.5332, 0.4488], ["In", 0.2908, 0.775, 0.4606], ["In", 0.519, 0.9714, 0.4548], ["In", 0.7569, 0.2587, 0.4413], ["In", 0.5477, 0.5171, 0.4509], ["In", 0.7546, 0.7732, 0.4468], ["P", 0.1337, 0.3736, 0.4126], ["As", 0.3803, 0.1137, 0.413], ["P", 0.1482, 0.8628, 0.4058], ["As", 0.3848, 0.6245, 0.4107], ["P", 0.6212, 0.3717, 0.4016], ["As", 0.8905, 0.13, 0.4016], ["P", 0.6271, 0.8784, 0.3988], ["As", 0.8838, 0.6396, 0.4044], ["In", 0.0158, 0.2632, 0.36], ["In", 0.2521, 0.0042, 0.3611], ["In", 0.0121, 0.7569, 0.3588], ["In", 0.2531, 0.5019, 0.3635], ["In", 0.4946, 0.2414, 0.3612], ["In", 0.7512, 0.005, 0.3591], ["In", 0.502, 0.7476, 0.3601], ["In", 0.7512, 0.5066, 0.3606], ["P", 0.125, 0.125, 0.3158], ["As", 0.375, 0.375, 0.3158], ["P", 0.125, 0.625, 0.3158], ["As", 0.375, 0.875, 0.3158], ["P", 0.625, 0.125, 0.3158], ["As", 0.875, 0.375, 0.3158], ["P", 0.625, 0.625, 0.3158], ["As", 0.875, 0.875, 0.3158], ["In", 0.004, 0.0, 0.2707], ["In", 0.246, 0.25, 0.2707], ["In", 0.004, 0.5, 0.2707], ["In", 0.246, 0.75, 0.2707], ["In", 0.504, 0.0, 0.2707], ["In", 0.746, 0.25, 0.2707], ["In", 0.504, 0.5, 0.2707], ["In", 0.746, 0.75, 0.2707], ["P", 0.125, 0.375, 0.2256], ["As", 0.375, 0.125, 0.2256], ["P", 0.125, 0.875, 0.2256], ["As", 0.375, 0.625, 0.2256], ["P", 0.625, 0.375, 0.2256], ["As", 0.875, 0.125, 0.2256], ["P", 0.625, 0.875, 0.2256], ["As", 0.875, 0.625, 0.2256], ["In", 0.004, 0.25, 0.1804], ["In", 0.246, 0.0, 0.1804], ["In", 0.004, 0.75, 0.1804], ["In", 0.246, 0.5, 0.1804], ["In", 0.504, 0.25, 0.1804], ["In", 0.746, 0.0, 0.1804], ["In", 0.504, 0.75, 0.1804], ["In", 0.746, 0.5, 0.1804], ["P", 0.125, 0.125, 0.1353], ["As", 0.375, 0.375, 0.1353], ["P", 0.125, 0.625, 0.1353], ["As", 0.375, 0.875, 0.1353], ["P", 0.625, 0.125, 0.1353], ["As", 0.875, 0.375, 0.1353], ["P", 0.625, 0.625, 0.1353], ["As", 0.875, 0.875, 0.1353], ["In", 0.9972, 0.0073, 0.094], ["In", 0.2437, 0.2502, 0.0907], ["In", 0.0019, 0.5053, 0.0894], ["In", 0.2544, 0.7398, 0.0902], ["In", 0.4998, 0.0019, 0.0902], ["In", 0.7509, 0.2496, 0.0884], ["In", 0.5078, 0.499, 0.089], ["In", 0.763, 0.7313, 0.0933], ["P", 0.1171, 0.3682, 0.0485], ["As", 0.3679, 0.1236, 0.0417], ["P", 0.1123, 0.8644, 0.0552], ["As", 0.3864, 0.6238, 0.0407], ["P", 0.6362, 0.3865, 0.0406], ["As", 0.9049, 0.1493, 0.0471], ["P", 0.6356, 0.8661, 0.0579], ["As", 0.8592, 0.6045, 0.0403], ["In", 0.9733, 0.3841, 0.9814], ["In", 0.2003, 0.0064, 0.0113], ["In", 0.9682, 0.7685, 0.0092], ["In", 0.255, 0.4717, 0.0071], ["In", 0.4928, 0.2755, 0.0026], ["In", 0.7632, 0.0009, 0.0266], ["In", 0.552, 0.7458, 0.004], ["In", 0.6679, 0.4982, 0.9679], ["N", 0.0988, 0.3987, 0.8873], ["Si", 0.3903, 0.8576, 0.9483], ["Si", 0.9164, 0.8756, 0.8678], ["O", 0.6952, 0.213, 0.548], ["O", 0.9344, 0.1599, 0.7035], ["O", 0.4221, 0.3199, 0.8916], ["N", 0.422, 0.7868, 0.7093], ["O", 0.6291, 0.0854, 0.4841], ["Si", 0.7085, 0.1545, 0.8308], ["Si", 0.5507, 0.6433, 0.5981], ["Si", 0.7983, 0.4936, 0.5], ["O", 0.235, 0.2353, 0.9072], ["N", 0.9792, 0.3605, 0.817], ["O", 0.0359, 0.1877, 0.8626], ["O", 0.116, 0.5098, 0.5468], ["N", 0.9444, 0.971, 0.7474], ["O", 0.1771, 0.0147, 0.641], ["N", 0.9472, 0.7418, 0.8804], ["O", 0.3009, 0.6183, 0.5335], ["Si", 0.782, 0.8682, 0.5705], ["O", 0.2715, 0.4716, 0.6021], ["O", 0.9664, 0.4073, 0.7367], ["O", 0.3255, 0.0341, 0.695], ["O", 0.7844, 0.882, 0.8618], ["O", 0.6571, 0.0466, 0.8558], ["N", 0.0813, 0.0055, 0.9628], ["Si", 0.5959, 0.1409, 0.5271], ["N", 0.9145, 0.6439, 0.6032], ["Si", 0.1992, 0.9959, 0.6885], ["Si", 0.7816, 0.6411, 0.7734], ["O", 0.893, 0.4987, 0.6687], ["Si", 0.4571, 0.8903, 0.7442], ["O", 0.2315, 0.6806, 0.7458], ["Si", 0.9668, 0.4092, 0.8659], ["N", 0.7904, 0.352, 0.4927], ["O", 0.8704, 0.5963, 0.7407], ["Si", 0.0512, 0.4173, 0.7751], ["O", 0.1669, 0.3461, 0.766], ["Si", 0.6644, 0.1793, 0.6648], ["N", 0.4399, 0.8427, 0.486], ["O", 0.9443, 0.9551, 0.9062], ["Si", 0.8561, 0.6419, 0.8647], ["Si", 0.1269, 0.6767, 0.7773], ["O", 0.0269, 0.6702, 0.6727], ["Si", 0.9752, 0.5739, 0.6433], ["O", 0.5568, 0.8345, 0.7703], ["O", 0.6, 0.0814, 0.641], ["O", 0.9614, 0.028, 0.6343], ["N", 0.18, 0.8569, 0.698], ["Si", 0.0602, 0.7223, 0.9103], ["O", 0.3384, 0.3417, 0.972], ["O", 0.881, 0.9112, 0.9854], ["Si", 0.3414, 0.9988, 0.8768], ["O", 0.5873, 0.6094, 0.6974], ["Si", 0.8667, 0.4804, 0.7163], ["Si", 0.9674, 0.2118, 0.8197], ["Si", 0.0134, 0.8958, 0.7798], ["Si", 0.7858, 0.6226, 0.5792], ["O", 0.9226, 0.54, 0.4949], ["O", 0.87, 0.1098, 0.9558], ["O", 0.3822, 0.7232, 0.9428], ["O", 0.6795, 0.6118, 0.6092], ["N", 0.3573, 0.7065, 0.8635], ["O", 0.1749, 0.7323, 0.8185], ["O", 0.9792, 0.9739, 0.5082], ["N", 0.2359, 0.2533, 0.8347], ["Si", 0.4204, 0.5539, 0.5348], ["O", 0.1366, 0.4813, 0.9611], ["Si", 0.3978, 0.3071, 0.5307], ["O", 0.3053, 0.8203, 0.5855], ["O", 0.6097, 0.8284, 0.8986], ["O", 0.6341, 0.8173, 0.6979], ["O", 0.8509, 0.1423, 0.5014], ["O", 0.4699, 0.8867, 0.9846], ["O", 0.7162, 0.4408, 0.913], ["O", 0.7387, 0.6563, 0.8864], ["Si", 0.4355, 0.8116, 0.5996], ["O", 0.4716, 0.9331, 0.6146], ["O", 0.2173, 0.859, 0.5077], ["Si", 0.0062, 0.09, 0.7379], ["O", 0.0306, 0.1411, 0.5575], ["O", 0.2635, 0.9, 0.9614], ["O", 0.0727, 0.4977, 0.6257], ["N", 0.0513, 0.1674, 0.7812], ["N", 0.4946, 0.0312, 0.7408], ["O", 0.5211, 0.4071, 0.9547], ["O", 0.7889, 0.175, 0.6459], ["Si", 0.0818, 0.0458, 0.5293], ["Si", 0.4018, 0.3973, 0.9318], ["O", 0.9159, 0.862, 0.5809], ["Si", 0.5864, 0.9968, 0.6048], ["O", 0.1399, 0.9462, 0.7842], ["O", 0.1463, 0.6368, 0.4803], ["O", 0.2248, 0.0266, 0.8994], ["O", 0.8447, 0.1542, 0.8226], ["N", 0.3045, 0.9271, 0.8353], ["Si", 0.1406, 0.2674, 0.8738], ["Si", 0.0737, 0.9731, 0.6153], ["O", 0.9204, 0.5296, 0.8767], ["O", 0.2429, 0.6874, 0.6672], ["Si", 0.1903, 0.2216, 0.7859], ["O", 0.7081, 0.5562, 0.4709], ["O", 0.7075, 0.2303, 0.9281], ["N", 0.5188, 0.7506, 0.5631], ["Si", 0.3939, 0.6375, 0.9032], ["O", 0.0677, 0.8272, 0.6265], ["O", 0.0865, 0.548, 0.7833], ["N", 0.4734, 0.531, 0.5822], ["O", 0.4239, 0.4334, 0.511], ["O", 0.6946, 0.911, 0.6039], ["O", 0.895, 0.2987, 0.5621], ["Si", 0.2751, 0.788, 0.8419], ["N", 0.3236, 0.5113, 0.9162], ["O", 0.7721, 0.9615, 0.5363], ["O", 0.4182, 0.404, 0.6542], ["O", 0.8358, 0.6346, 0.8173], ["O", 0.1242, 0.0815, 0.7129], ["Si", 0.6222, 0.5055, 0.7284], ["N", 0.5193, 0.4169, 0.7293], ["O", 0.6671, 0.1172, 0.9925], ["Si", 0.0072, 0.252, 0.5831], ["Si", 0.264, 0.9844, 0.7893], ["Si", 0.7445, 0.3226, 0.8949], ["O", 0.8352, 0.9367, 0.4587], ["O", 0.5906, 0.29, 0.6611], ["Si", 0.9962, 0.7538, 0.5875], ["O", 0.0376, 0.7203, 0.9572], ["O", 0.7037, 0.0003, 0.9279], ["O", 0.4004, 0.1158, 0.8664], ["Si", 0.3345, 0.2322, 0.8722], ["Si", 0.6323, 0.6965, 0.9117], ["O", 0.7094, 0.9737, 0.749], ["O", 0.7734, 0.5212, 0.548], ["O", 0.1342, 0.6168, 0.8968], ["Si", 0.175, 0.4988, 0.9146], ["O", 0.4158, 0.9281, 0.9077], ["Si", 0.5344, 0.7276, 0.6844], ["O", 0.1406, 0.8327, 0.9008], ["O", 0.8794, 0.3224, 0.8871], ["O", 0.6713, 0.157, 0.7123], ["Si", 0.9174, 0.147, 0.656], ["Si", 0.6285, 0.0803, 0.7482], ["O", 0.74, 0.4387, 0.7161], ["Si", 0.6733, 0.8464, 0.7443], ["Si", 0.3981, 0.4279, 0.6078], ["Si", 0.9436, 0.9959, 0.953], ["N", 0.1286, 0.9624, 0.5676], ["O", 0.7659, 0.7408, 0.5567], ["N", 0.6561, 0.6723, 0.9622], ["O", 0.6862, 0.272, 0.8542], ["N", 0.1102, 0.7289, 0.5588], ["O", 0.5023, 0.6224, 0.5035], ["O", 0.5276, 0.6139, 0.9003], ["N", 0.4888, 0.7181, 0.6356], ["O", 0.5628, 0.051, 0.561], ["O", 0.1363, 0.09, 0.487], ["Si", 0.5309, 0.7619, 0.5109], ["O", 0.0261, 0.7621, 0.7677], ["N", 0.2903, 0.12, 0.7709], ["Si", 0.1266, 0.7586, 0.6663], ["O", 0.7673, 0.7712, 0.7635], ["O", 0.6654, 0.5734, 0.7693], ["O", 0.2791, 0.2712, 0.5144], ["O", 0.6533, 0.7894, 0.495], ["Si", 0.7335, 0.1165, 0.9504], ["O", 0.4073, 0.3178, 0.5792], ["Si", 0.1461, 0.451, 0.5892], ["Si", 0.8106, 0.2544, 0.5278], ["Si", 0.4885, 0.3387, 0.6905], ["Si", 0.2018, 0.8443, 0.5545], ["Si", 0.6825, 0.9392, 0.8852], ["Si", 0.3824, 0.1153, 0.7284], ["Si", 0.1641, 0.9416, 0.9292], ["Si", 0.2838, 0.7554, 0.7092], ["O", 0.9893, 0.2365, 0.6305], ["O", 0.1186, 0.3236, 0.5802], ["O", 0.4133, 0.2318, 0.7079], ["O", 0.9755, 0.909, 0.8271], ["O", 0.6421, 0.1529, 0.7889], ["O", 0.3326, 0.8949, 0.7624], ["Si", 0.8461, 0.0058, 0.5], ["O", 0.4937, 0.2235, 0.5159], ["Si", 0.1635, 0.6235, 0.5283]]}, "structure_after_r2scan": {"lattice_angstrom": [[12.012, 0.0, 0.0], [0.0, 12.012, 0.0], [0.0, 0.0, 33.283]], "sites_fractional": [["In", 0.0128, 0.9922, 0.4404], ["In", 0.2256, 0.2181, 0.4584], ["In", 0.0212, 0.5269, 0.4481], ["In", 0.276, 0.7748, 0.4593], ["In", 0.5098, 0.9684, 0.4519], ["In", 0.7281, 0.2395, 0.4443], ["In", 0.5382, 0.5148, 0.4496], ["In", 0.7464, 0.7689, 0.4463], ["P", 0.1302, 0.3714, 0.4122], ["As", 0.3739, 0.1146, 0.4128], ["P", 0.1409, 0.864, 0.405], ["As", 0.3777, 0.6237, 0.4105], ["P", 0.6142, 0.3684, 0.4011], ["As", 0.8817, 0.1336, 0.4027], ["P", 0.6244, 0.8765, 0.3973], ["As", 0.878, 0.6374, 0.4041], ["In", 0.012, 0.2603, 0.3604], ["In", 0.2494, 0.0026, 0.361], ["In", 0.0086, 0.7538, 0.3589], ["In", 0.2507, 0.4996, 0.3634], ["In", 0.4906, 0.2386, 0.3607], ["In", 0.7513, 0.0048, 0.3592], ["In", 0.4979, 0.744, 0.3601], ["In", 0.7474, 0.5017, 0.3612], ["P", 0.125, 0.125, 0.3158], ["As", 0.375, 0.375, 0.3158], ["P", 0.125, 0.625, 0.3158], ["As", 0.375, 0.875, 0.3158], ["P", 0.625, 0.125, 0.3158], ["As", 0.875, 0.375, 0.3158], ["P", 0.625, 0.625, 0.3158], ["As", 0.875, 0.875, 0.3158], ["In", 0.004, 0.0, 0.2707], ["In", 0.246, 0.25, 0.2707], ["In", 0.004, 0.5, 0.2707], ["In", 0.246, 0.75, 0.2707], ["In", 0.504, 0.0, 0.2707], ["In", 0.746, 0.25, 0.2707], ["In", 0.504, 0.5, 0.2707], ["In", 0.746, 0.75, 0.2707], ["P", 0.125, 0.375, 0.2256], ["As", 0.375, 0.125, 0.2256], ["P", 0.125, 0.875, 0.2256], ["As", 0.375, 0.625, 0.2256], ["P", 0.625, 0.375, 0.2256], ["As", 0.875, 0.125, 0.2256], ["P", 0.625, 0.875, 0.2256], ["As", 0.875, 0.625, 0.2256], ["In", 0.004, 0.25, 0.1804], ["In", 0.246, 0.0, 0.1804], ["In", 0.004, 0.75, 0.1804], ["In", 0.246, 0.5, 0.1804], ["In", 0.504, 0.25, 0.1804], ["In", 0.746, 0.0, 0.1804], ["In", 0.504, 0.75, 0.1804], ["In", 0.746, 0.5, 0.1804], ["P", 0.125, 0.125, 0.1353], ["As", 0.375, 0.375, 0.1353], ["P", 0.125, 0.625, 0.1353], ["As", 0.375, 0.875, 0.1353], ["P", 0.625, 0.125, 0.1353], ["As", 0.875, 0.375, 0.1353], ["P", 0.625, 0.625, 0.1353], ["As", 0.875, 0.875, 0.1353], ["In", 0.9962, 0.0092, 0.0928], ["In", 0.2484, 0.2444, 0.09], ["In", 0.997, 0.5102, 0.0907], ["In", 0.2526, 0.7414, 0.0894], ["In", 0.4971, 0.0031, 0.0896], ["In", 0.7467, 0.2545, 0.0876], ["In", 0.5055, 0.5, 0.0874], ["In", 0.7571, 0.7355, 0.0926], ["P", 0.1196, 0.375, 0.0509], ["As", 0.3641, 0.1192, 0.0385], ["P", 0.106, 0.8622, 0.0536], ["As", 0.3828, 0.6253, 0.0389], ["P", 0.6332, 0.3882, 0.0382], ["As", 0.9012, 0.1547, 0.0453], ["P", 0.6315, 0.8679, 0.0554], ["As", 0.8547, 0.6011, 0.0396], ["In", 0.9789, 0.3907, 0.9889], ["In", 0.19, 0.0053, 0.009], ["In", 0.9596, 0.7691, 0.0078], ["In", 0.2543, 0.4716, 0.0044], ["In", 0.4936, 0.2681, 0.0003], ["In", 0.7578, 0.006, 0.0245], ["In", 0.5468, 0.7474, 0.0016], ["In", 0.6502, 0.4989, 0.9621], ["N", 0.0823, 0.3925, 0.8865], ["Si", 0.3748, 0.8521, 0.9461], ["Si", 0.9016, 0.8712, 0.8661], ["O", 0.6839, 0.2027, 0.5484], ["O", 0.9175, 0.1557, 0.7023], ["O", 0.4062, 0.3127, 0.8903], ["N", 0.4075, 0.7833, 0.7072], ["O", 0.622, 0.0987, 0.4786], ["Si", 0.6932, 0.1505, 0.8268], ["Si", 0.5365, 0.6435, 0.596], ["Si", 0.7844, 0.4864, 0.4987], ["O", 0.2191, 0.228, 0.906], ["N", 0.9642, 0.3563, 0.8154], ["O", 0.0197, 0.1823, 0.8611], ["O", 0.1052, 0.5079, 0.5441], ["N", 0.9318, 0.9653, 0.7449], ["O", 0.1617, 0.0146, 0.6395], ["N", 0.9318, 0.737, 0.8784], ["O", 0.288, 0.6208, 0.5309], ["Si", 0.7677, 0.8665, 0.5678], ["O", 0.2591, 0.4679, 0.5992], ["O", 0.9501, 0.4023, 0.7349], ["O", 0.3107, 0.0345, 0.6928], ["O", 0.7702, 0.88, 0.8591], ["O", 0.64, 0.0414, 0.8503], ["N", 0.0673, 0.0033, 0.9608], ["Si", 0.5845, 0.1416, 0.5237], ["N", 0.9001, 0.6426, 0.6013], ["Si", 0.1851, 0.9938, 0.6868], ["Si", 0.7694, 0.6379, 0.7711], ["O", 0.8806, 0.4948, 0.6664], ["Si", 0.442, 0.8857, 0.7425], ["O", 0.2155, 0.6761, 0.7427], ["Si", 0.9509, 0.4042, 0.8646], ["N", 0.7678, 0.3456, 0.4928], ["O", 0.8552, 0.5936, 0.7373], ["Si", 0.035, 0.4122, 0.7735], ["O", 0.1499, 0.3404, 0.764], ["Si", 0.6495, 0.1784, 0.6598], ["N", 0.4284, 0.8395, 0.4818], ["O", 0.9303, 0.9515, 0.904], ["Si", 0.8413, 0.637, 0.8623], ["Si", 0.1125, 0.6711, 0.7748], ["O", 0.0132, 0.6686, 0.6704], ["Si", 0.9615, 0.5721, 0.6412], ["O", 0.5416, 0.8293, 0.7685], ["O", 0.5839, 0.0969, 0.6294], ["O", 0.9458, 0.0258, 0.6325], ["N", 0.1666, 0.8546, 0.6955], ["Si", 0.0438, 0.7162, 0.9092], ["O", 0.3259, 0.3357, 0.9709], ["O", 0.8684, 0.9085, 0.9835], ["Si", 0.3253, 0.9922, 0.8744], ["O", 0.5716, 0.6047, 0.6942], ["Si", 0.8528, 0.4764, 0.7138], ["Si", 0.9519, 0.2078, 0.8183], ["Si", 0.0001, 0.8894, 0.7784], ["Si", 0.7718, 0.6212, 0.5773], ["O", 0.9113, 0.5247, 0.4934], ["O", 0.8529, 0.1048, 0.9531], ["O", 0.3633, 0.7183, 0.9401], ["O", 0.6649, 0.612, 0.607], ["N", 0.3441, 0.6966, 0.8602], ["O", 0.1612, 0.7269, 0.8158], ["O", 0.9699, 0.9715, 0.5066], ["N", 0.2194, 0.2485, 0.8334], ["Si", 0.4059, 0.5539, 0.5332], ["O", 0.1244, 0.476, 0.9606], ["Si", 0.3862, 0.3062, 0.5299], ["O", 0.2911, 0.8189, 0.5845], ["O", 0.5926, 0.8254, 0.8936], ["O", 0.6205, 0.813, 0.6964], ["O", 0.8404, 0.1398, 0.5009], ["O", 0.4578, 0.8821, 0.9811], ["O", 0.6971, 0.4371, 0.9078], ["O", 0.721, 0.6523, 0.8816], ["Si", 0.4218, 0.8117, 0.5977], ["O", 0.4576, 0.935, 0.6111], ["O", 0.2058, 0.8598, 0.5068], ["Si", 0.9918, 0.088, 0.7366], ["O", 0.0171, 0.1396, 0.5561], ["O", 0.2497, 0.8976, 0.9597], ["O", 0.0602, 0.4984, 0.623], ["N", 0.0356, 0.1622, 0.7798], ["N", 0.4793, 0.0262, 0.7392], ["O", 0.5075, 0.4015, 0.9526], ["O", 0.7763, 0.1753, 0.6431], ["Si", 0.0709, 0.0448, 0.5281], ["Si", 0.3868, 0.3904, 0.9304], ["O", 0.9011, 0.8611, 0.5792], ["Si", 0.5703, 0.9979, 0.5983], ["O", 0.1253, 0.9416, 0.7818], ["O", 0.1321, 0.6371, 0.4786], ["O", 0.2078, 0.0198, 0.8961], ["O", 0.8297, 0.1488, 0.8197], ["N", 0.2913, 0.9198, 0.8327], ["Si", 0.1246, 0.2615, 0.8729], ["Si", 0.0591, 0.9723, 0.6138], ["O", 0.9044, 0.5247, 0.875], ["O", 0.2288, 0.6857, 0.6642], ["Si", 0.1748, 0.2173, 0.7848], ["O", 0.6989, 0.5541, 0.469], ["O", 0.69, 0.2273, 0.9254], ["N", 0.5033, 0.7501, 0.5608], ["Si", 0.3786, 0.632, 0.9011], ["O", 0.0535, 0.8263, 0.6245], ["O", 0.0711, 0.5431, 0.7806], ["N", 0.4595, 0.5305, 0.5805], ["O", 0.4053, 0.4328, 0.5099], ["O", 0.6785, 0.9129, 0.6], ["O", 0.8813, 0.2966, 0.5618], ["Si", 0.2641, 0.7799, 0.8386], ["N", 0.3085, 0.5053, 0.9152], ["O", 0.7592, 0.9575, 0.5328], ["O", 0.4038, 0.402, 0.6528], ["O", 0.8254, 0.6282, 0.8144], ["O", 0.108, 0.0772, 0.7113], ["Si", 0.6099, 0.5043, 0.7259], ["N", 0.505, 0.4158, 0.7274], ["O", 0.6522, 0.1146, 0.9897], ["Si", 0.9942, 0.2496, 0.5822], ["Si", 0.2495, 0.9794, 0.7874], ["Si", 0.7276, 0.3175, 0.8915], ["O", 0.826, 0.9354, 0.4568], ["O", 0.5801, 0.2927, 0.6603], ["Si", 0.9815, 0.753, 0.5858], ["O", 0.0185, 0.7086, 0.9558], ["O", 0.6849, 0.9994, 0.9235], ["O", 0.3839, 0.1097, 0.8642], ["Si", 0.3182, 0.2259, 0.8707], ["Si", 0.6172, 0.6953, 0.9078], ["O", 0.6956, 0.9689, 0.7481], ["O", 0.7597, 0.5199, 0.5463], ["O", 0.118, 0.6106, 0.8956], ["Si", 0.1596, 0.493, 0.9132], ["O", 0.3993, 0.9216, 0.9052], ["Si", 0.5199, 0.7252, 0.6824], ["O", 0.1236, 0.8265, 0.9007], ["O", 0.8627, 0.3166, 0.8848], ["O", 0.652, 0.1401, 0.7057], ["Si", 0.9034, 0.1449, 0.6545], ["Si", 0.6137, 0.0746, 0.7451], ["O", 0.7252, 0.4352, 0.7133], ["Si", 0.6584, 0.8419, 0.743], ["Si", 0.3857, 0.4266, 0.6062], ["Si", 0.9298, 0.9928, 0.9508], ["N", 0.1151, 0.9611, 0.5665], ["O", 0.7529, 0.7388, 0.5542], ["N", 0.6466, 0.6737, 0.9582], ["O", 0.6706, 0.2666, 0.8507], ["N", 0.0958, 0.7282, 0.5571], ["O", 0.4897, 0.6203, 0.5019], ["O", 0.5127, 0.6097, 0.8991], ["N", 0.4762, 0.7195, 0.6335], ["O", 0.5453, 0.0404, 0.5525], ["O", 0.1253, 0.0894, 0.4858], ["Si", 0.5171, 0.7602, 0.5087], ["O", 0.012, 0.7573, 0.7651], ["N", 0.2745, 0.116, 0.769], ["Si", 0.1127, 0.757, 0.664], ["O", 0.7538, 0.7681, 0.7619], ["O", 0.6522, 0.5714, 0.7666], ["O", 0.2688, 0.2639, 0.5144], ["O", 0.6396, 0.7882, 0.4928], ["Si", 0.717, 0.1128, 0.9471], ["O", 0.3984, 0.3156, 0.5782], ["Si", 0.1328, 0.4495, 0.5868], ["Si", 0.7969, 0.2507, 0.5279], ["Si", 0.4746, 0.3358, 0.6885], ["Si", 0.1882, 0.8434, 0.5534], ["Si", 0.6656, 0.9366, 0.8811], ["Si", 0.368, 0.112, 0.7272], ["Si", 0.1493, 0.9374, 0.9275], ["Si", 0.269, 0.752, 0.7068], ["O", 0.9785, 0.2333, 0.6297], ["O", 0.1043, 0.3223, 0.5781], ["O", 0.4032, 0.2281, 0.7065], ["O", 0.9597, 0.9043, 0.8248], ["O", 0.6309, 0.1544, 0.7838], ["O", 0.3167, 0.8907, 0.7596], ["Si", 0.838, 0.0034, 0.4984], ["O", 0.4859, 0.2287, 0.5136], ["Si", 0.1504, 0.6236, 0.5265]]}, "definitions": "The barrier for holes is the channel's valence edge less the insulator's, and that for electrons is the insulator's conduction edge less the channel's. By our own rule, the glass's valence edge passes over one filled level for every 20 anions, which in oxides usually puts it 0.2 to 0.7 eV under the highest, and with nitrogen can put it further. Its conduction edge passes over up to as many empty levels that are spread over fewer than ten atoms.", "notes_on_the_results": {"why_null": "Most of this design's stacks have no gap, so charge can cross their interfaces and pin the line-up. The mean barriers are left null, as are those of each stack with no gap."}, "run_times": ["r²SCAN and HSE06 on the channel's crystal in our DFT code (8 atoms): 118 s on 16 vCPUs (AMD EPYC).", "melt, quench and vibrations of the glass with PET-MAD, 6 runs (121 atoms): 1,526 to 1,768 s each on 4 vCPUs (Intel Xeon).", "r²SCAN relaxation of the glass in our DFT code, 6 runs (121 atoms): 119 to 493 s each on 16 vCPUs (AMD EPYC, Intel Xeon).", "levels of the glass in our DFT code, once with HSE06 and twice with dielectric-dependent PBE0, 6 runs (121 atoms): 172 to 542 s each on 16 vCPUs (AMD EPYC, Intel Xeon).", "melt and quench of the insulator on the channel with PET-MAD, 10 runs (271 atoms): 599 to 2,155 s each on 16 vCPUs (AMD EPYC, Intel Xeon).", "r²SCAN relaxation of the stack in our DFT code, 10 runs (271 atoms): 300 to 560 s each on 16 vCPUs (AMD EPYC, Intel Xeon)."]}